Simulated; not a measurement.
{"title": "HF breaking the Si–O back bond of (*O)₃Si(CH₃), with NH₃ as the proton's relay, on α-cristobalite SiO₂(101) with 4.9 Si–CH₃ per nm²", "sort": "cleavage of a back bond", "process": "chemical etching, by neutral molecules or atoms in a vacuum, with no ions, light or solvent", "equation": "(*O)₃Si(CH₃) + HF(g) + NH₃(g) → (*O)₂SiF(CH₃) + *OH + NH₃(g)", "notation": "A star marks an atom that is bound to the rest of the solid, a dot a dangling bond, and (g) one molecule or atom in the gas.", "surface": "α-cristobalite SiO₂(101) with 4.9 Si–CH₃ per nm².", "molecules": ["HF, hydrogen fluoride", "NH₃, ammonia"], "series": [{"series": "A molecule breaks one of a surface atom's bonds (the etchant: HF; the surface: α-cristobalite SiO₂(101) with 4.9 Si–CH₃ per nm²; the site: 1; the bond: to *O (a back bond); the atom's end groups: (CH₃); the atom's bonds to the solid: 3)", "what_changes": "the proton's relay", "here": "NH₃"}, {"series": "A molecule breaks one of a surface atom's bonds (the etchant: HF; the proton's relay: NH₃; the atom's end groups: (CH₃); the atom's bonds to the solid: 3; the kind of bond: one to the solid)", "what_changes": "the surface and its site", "here": "α-cristobalite SiO₂(101) with 4.9 Si–CH₃ per nm²; site 1; (*O)₃Si(CH₃); bond to *O (a back bond)"}], "method": {"slab": "The slab was cut from the bulk crystal, with two sheets of tetrahedra. Its lowest layers are held at the bulk's places, and their cut bonds are capped with H. Its top was annealed with the learned potential PET-MAD-S 1.6, and r²SCAN+rVV10 then chose among several forms. For this record DFT relaxed all but the 40 held atoms of the slab's 128 (Si₃₂C₈H₃₂O₅₆), in a periodic cell of 12.86 by 12.86 Å at 99° (1.63 nm²) that is 27.5 Å high. The cell's sides and the held atoms' places were set beforehand, with our DFT code, another plane-wave PAW code.", "dft": "Plane-wave PAW DFT in VASP 6.6.1, with a cutoff of 500 eV, the Γ point alone, Gaussian smearing of 0.01 eV and a dipole correction. Each gas is one molecule in a box, at the same cutoff. The PAW datasets are VASP's C_GW_new, F_GW_new, H_GW, N_GW_new, O_GW_new and Si, whose projectors are applied in real space on slabs. Structures were converged on r²SCAN+rVV10's own forces, to 0.03 eV/Å unless a doubt says otherwise, by our optimiser, in which a learned potential only chooses the next point. Each energy is then a single point from a fresh start, with its total moment held at a whole number. Where a closed shell on a slab had orbitals that polarise easily, or a narrow gap, a start with opposed moments was tried too, and a triplet if that won, if the gap was narrow or, in r²SCAN+rVV10, if one atom had filled and empty levels close together. A molecule with a small gap was tried at other total moments. Other methods began from r²SCAN+rVV10's moments, and on a slab kept an open shell's total. The lowest state is given, and that search can miss a lower one. The values in HSE06-D3(BJ), rev-vdW-DF2 and RPBE are such single points on r²SCAN+rVV10's structures, and not those methods' own minima or saddles. RPBE has no dispersion term, so can put a state that dispersion binds, as it does a large adsorbed molecule, far too high. Short launches in RPBE start each run, seed its spins, and print the charges of r²SCAN+rVV10's orbitals, which they then hold still. Their energies and forces, of which VASP can warn, aren't used. HSE06's exact exchange is on VASP's coarser grid (PRECFOCK = Fast), which by an estimate puts about 1% of such cases off by 0.02 to 0.05 eV, or over 10% of a small value.", "search": "Paths were searched with the potential PET-MAD (PET-MAD-S 1.6, learned from r²SCAN without spin), with D3(BJ) added. From 3 choices of reacting atoms it relaxed 171 poses with the bonds half made, tried to climb from 21 of them to saddles, and drove the bonds from 16 other starts, and found 14 paths, repeats included. 5 of the lowest paths were then tried in DFT. The record gives one that runs downhill from the gas if there is one, and otherwise the lowest, preferring those without side reactions. Each saddle has a negative curvature in DFT, and was followed down on both sides. A lower path, or another reaction altogether, may exist. Any barrier between the gas and the path's start wasn't searched for in DFT. Beside those counts, a second search from 33 new starts, with another learned potential, offered DFT two further paths. The path that is given came from it. The lowest product was also sought by a second search, from new starts. Adsorbed forms were then sought again, by 234 relaxations on PET-MAD, this time also keeping those in which a proton passes to a base. DFT relaxed none of the new forms.", "clusters": "A value “on a cluster” is the slab's in HSE06-D3(BJ), plus the named method's less HSE06-D3(BJ)'s on CH12FNO3Si2, which is cut from each structure around the reacting atoms, with H on its 5 cut bonds. A gas is its own cluster. Those runs are PySCF's, all-electron and scalar-relativistic (X2C), with density fitting and no counterpoise correction. The functionals are in x2c-TZVPPall with added diffuse functions, and the VV10 and rVV10 terms are evaluated on densities that were converged without them. CCSD(T) is on restricted Hartree–Fock orbitals in x2c-TZVPPall, with a frozen core, and without the empty natural orbitals that MP2 and HSE06 hardly fill. MP2 adds those orbitals and the step to x2c-QZVPPall with diffuse functions, without extrapolating. Whatever the cluster leaves out, such as most of a molecule's binding by dispersion, stays the hybrid's. As a test of the cut, the change from r²SCAN+rVV10 to HSE06-D3(BJ) in the barrier differs by 0.02 eV between cluster and slab, or 2% of that value. In six steps of deposition, ωB97M-V's values on a cluster lay a mean 0.07 eV (6%) from its values on the whole slab in our DFT code, mostly binding more, and 0.19 eV (25%) for one adsorption.", "zero_point_terms": "They are harmonic, from the vibrations of 15 atoms at and around the reacting bonds, with all the others held. DFT's are from central differences of 0.03 Å, which soften the turning of an X–H, so that a free H₂'s or HF's reads up to about 200i cm⁻¹. "}, "known_errors": ["Where 17 saddles from the same search were set against experiments, mostly for small molecules on silicon and metals, r²SCAN+rVV10's energy from the gas was off by 0.38 eV on average (70% of their mean size), and too low in 16. Against seven measured activation energies of eliminations from silanes, halodisilanes and germanes in the gas, r²SCAN+rVV10 with zero-point terms was off by 0.18 eV on average (8%), and missed our mark on the changes between like reactions (0.28 eV off, or about 100% of their mean size). On those molecules ωB97M-V (7%) and CCSD(T) (5%) met our marks. The highest step of one atom's removal didn't predict the measured activation energies of eight whole etches of Si and SiO₂, and missed our mark. Three of those, all by halogens or their atoms, had a stage for which no path to a stable product was found, and the other five were off by 0.8 eV on average (about 80%). These checks, and any counts of repeated searches, are from calculations in our DFT code, another code. The quickest 26 of 28 steps that were searched afresh in both codes had the same sort of outcome, though in one a search found only a part of the path. Their r²SCAN+rVV10 barriers and other energies differed by a mean 0.018 eV (under 2%), and by at most 0.05 eV but for two reaction energies (0.13 and 0.28 eV), whose searches probably found different products. The other 2 weren't compared.", "In a random 44 steps with a whole barrier, a harder search from another seed moved that by a mean 0.04 eV (3%), and lowered no highest saddle by over 0.05 eV, but in two it found only a barrier 0.3 or 0.5 eV (5 or 48%) higher. Of eight with a partial or stray path, it lowered one by 1.05 eV (75% of those barriers' mean). Of 11 with no barrier, it gave a saddle in one. ", "Energies are electronic ones, extrapolated to no smearing, with no zero-point, thermal or entropy terms and no spin–orbit coupling. They hold for this slab and coverage, and the slab's size wasn't varied for this case.", "A lower adsorbed form may still lie nearby. "], "doubts": ["Some of these results are doubtful; see the notes after them."], "reacting_bonds": {"mechanism_searched": "The reacting Si atom gains F, and the O atom from which it parts gains H. The proton goes by way of NH₃, which takes it and gives up one of its own.", "site_and_mechanism": "by a relay", "bonds_to_form": ["Si81–F129", "N131–H130", "O57–H132"], "bonds_to_break": ["F129–H130", "N131–H132", "Si81–O57"]}, "outcome": "Two saddles were found on the path.", "values": [{"quantity": "barrier", "definition": "The energy of saddle 1 less that of the path's start. It's the path's largest rise from a minimum to a later saddle. Each method takes its own largest such value, among the sound states that it calculated, so in ωB97M-V on a cluster it's from the path's start to saddle 2.", "eV": {"r²SCAN+rVV10": 1.08, "CCSD(T) on a cluster": 1.24, "HSE06-D3(BJ)": 1.27, "rev-vdW-DF2": 1.11, "RPBE": 1.69, "ωB97M-V on a cluster": 1.18}, "agreement": "The slab's 3 methods with dispersion span 0.19 eV, or 18% of r²SCAN+rVV10's value.", "zero_point_term_to_add_eV": {"r²SCAN+rVV10": 0.09}}, {"quantity": "saddle's energy from the gas", "definition": "The energy of saddle 1 less that of the reactants apart. It's negative where the saddle lies below the gas's level. Each method takes its own largest such value, among the sound states that it calculated, so in ωB97M-V on a cluster it's from the reactants apart to saddle 2.", "eV": {"r²SCAN+rVV10": 0.06, "CCSD(T) on a cluster": 0.39, "HSE06-D3(BJ)": 0.3, "rev-vdW-DF2": 0.14, "RPBE": 1.23, "ωB97M-V on a cluster": 0.28}, "agreement": "The slab's 3 methods with dispersion agree on the sign, and span 0.24 eV. RPBE, without dispersion, has the same sign as r²SCAN+rVV10.", "zero_point_term_to_add_eV": {"r²SCAN+rVV10": 0.25}}, {"quantity": "reverse barrier", "definition": "The energy of saddle 1 less that of the path's end. It's the largest such rise on the way back from the path's end. Each method takes its own largest such value, among the sound states that it calculated, so in CCSD(T) on a cluster and ωB97M-V on a cluster it's from the path's end to saddle 2.", "eV": {"r²SCAN+rVV10": 0.33, "CCSD(T) on a cluster": 0.39, "HSE06-D3(BJ)": 0.35, "rev-vdW-DF2": 0.23, "RPBE": 0.46, "ωB97M-V on a cluster": 0.37}, "agreement": "The slab's 3 methods with dispersion span 0.12 eV, or 36% of r²SCAN+rVV10's value.", "zero_point_term_to_add_eV": {"r²SCAN+rVV10": 0.04}}, {"quantity": "largest rise", "definition": "Each method's own largest rise from one state to a later one, between the reactants and the products, among the states that it calculated. In r²SCAN+rVV10 it's from the path's start to saddle 1.", "eV": {"r²SCAN+rVV10": 1.08, "CCSD(T) on a cluster": 1.24, "HSE06-D3(BJ)": 1.27, "rev-vdW-DF2": 1.11, "RPBE": 1.69, "ωB97M-V on a cluster": 1.18}, "agreement": "The slab's 3 methods with dispersion span 0.19 eV, or 18% of r²SCAN+rVV10's value.", "zero_point_term_to_add_eV": {"r²SCAN+rVV10": 0.09}}, {"quantity": "adsorption energy", "definition": "The energy of the path's start less that of the reactants apart. It's negative where the gas binds, before it reacts. Only places near the reacting sites were searched.", "eV": {"r²SCAN+rVV10": -1.02, "CCSD(T) on a cluster": -0.85, "HSE06-D3(BJ)": -0.97, "rev-vdW-DF2": -0.97, "RPBE": -0.47, "ωB97M-V on a cluster": -0.9}, "agreement": "The slab's 3 methods with dispersion agree on the sign, and span 0.05 eV, or 5% of r²SCAN+rVV10's value. RPBE, without dispersion, has the same sign as r²SCAN+rVV10.", "zero_point_term_to_add_eV": {"r²SCAN+rVV10": 0.16}}, {"quantity": "reaction energy", "definition": "The energy of the products apart less that of the reactants apart. It's negative where the step releases energy. The surface after was relaxed from this path's end, and may not be in its lowest form.", "eV": {"r²SCAN+rVV10": -0.01, "CCSD(T) on a cluster": 0.13, "HSE06-D3(BJ)": 0.14, "rev-vdW-DF2": 0.08, "RPBE": 0.31, "ωB97M-V on a cluster": 0.08}, "agreement": "The slab's 3 methods with dispersion lie on both sides of zero, and span 0.15 eV.", "zero_point_term_to_add_eV": {"r²SCAN+rVV10": 0.11}}, {"quantity": "reaction energy to the lowest product found", "definition": "The same equation's energy, to the lowest product of a separate search over sites and conformers, which a learned potential proposed and DFT relaxed. No path to that product was calculated. This case's series take this value. Its route or site: by a relay. In it O57 is bonded to H132 and Si53; Si81 is bonded to F129, O78, O85 and C113; F129 is bonded to Si81; H132 is bonded to O57.", "eV": {"r²SCAN+rVV10": -0.51, "HSE06-D3(BJ)": -0.36, "rev-vdW-DF2": -0.42, "RPBE": -0.07}, "agreement": "The slab's 3 methods with dispersion agree on the sign, and span 0.15 eV, or 29% of r²SCAN+rVV10's value. RPBE, without dispersion, has the same sign as r²SCAN+rVV10."}, {"quantity": "reaction energy before anything leaves", "definition": "The energy of the path's end less that of the reactants apart.", "eV": {"r²SCAN+rVV10": -0.27, "CCSD(T) on a cluster": 0.0, "HSE06-D3(BJ)": -0.04, "rev-vdW-DF2": -0.09, "RPBE": 0.77, "ωB97M-V on a cluster": -0.08}, "agreement": "The slab's 3 methods with dispersion agree on the sign, and span 0.23 eV, or 85% of r²SCAN+rVV10's value. RPBE, without dispersion, has the opposite sign to r²SCAN+rVV10.", "zero_point_term_to_add_eV": {"r²SCAN+rVV10": 0.21}}, {"quantity": "desorption energy of what leaves", "definition": "The energy of the products apart less that of the path's end. It includes the surface's relaxation afterwards, and no barrier to it was searched for. In r²SCAN+rVV10 its surface after the step lies 0.50 eV above the lowest product found, so a better way to the gas may need up to that much less.", "eV": {"r²SCAN+rVV10": 0.26, "CCSD(T) on a cluster": 0.13, "HSE06-D3(BJ)": 0.18, "rev-vdW-DF2": 0.16, "RPBE": -0.46, "ωB97M-V on a cluster": 0.16}, "agreement": "The slab's 3 methods with dispersion agree on the sign, and span 0.10 eV, or 38% of r²SCAN+rVV10's value. RPBE, without dispersion, has the opposite sign to r²SCAN+rVV10.", "zero_point_term_to_add_eV": {"r²SCAN+rVV10": -0.1}}], "rate_constants": {"about": "log₁₀ of rates in s⁻¹ over one saddle at one site, by harmonic transition-state theory. Each takes its method's energies, and r²SCAN+rVV10's quantum vibrations of the atoms that the zero-point terms cover, with those under 50 cm⁻¹ raised to that. The spread is that of the methods with dispersion. It isn't the whole error, since tunnelling, other paths, anharmonic motion and the other atoms' entropy are left out. None is given where a barrier is too low for the theory, or from a molecule that the method binds by under 3kT. They haven't been checked against measurements, and aren't rates of growth or etching.", "tables": [{"of": "From the path's start over saddle 1. The molecule can desorb instead, so this doesn't rank gases by how readily they react. In ωB97M-V on a cluster another of the path's rises is larger, so there the step can be slower than this.", "rates": [{"celsius": 25, "log10_per_second": {"r²SCAN+rVV10": -8.4, "CCSD(T) on a cluster": -11.2, "HSE06-D3(BJ)": -11.7, "rev-vdW-DF2": -9.0, "RPBE": -18.9, "ωB97M-V on a cluster": -9.5}, "spread_in_decades": 3.3}, {"celsius": 250, "log10_per_second": {"r²SCAN+rVV10": -0.2, "CCSD(T) on a cluster": -1.7, "HSE06-D3(BJ)": -2.0, "rev-vdW-DF2": -0.5, "RPBE": -6.1, "ωB97M-V on a cluster": -0.8}, "spread_in_decades": 1.8}, {"celsius": 600, "log10_per_second": {"r²SCAN+rVV10": 4.2, "CCSD(T) on a cluster": 3.2, "HSE06-D3(BJ)": 3.1, "rev-vdW-DF2": 4.0, "RPBE": 0.6, "ωB97M-V on a cluster": 3.8}, "spread_in_decades": 1.1}]}, {"of": "Backwards from the path's end over saddle 1. The molecule can desorb instead, so this doesn't rank gases by how readily they react.", "rates": [{"celsius": 25, "log10_per_second": {"r²SCAN+rVV10": 6.5, "CCSD(T) on a cluster": null, "HSE06-D3(BJ)": 6.2, "rev-vdW-DF2": null, "RPBE": null, "ωB97M-V on a cluster": null}}, {"celsius": 250, "log10_per_second": {"r²SCAN+rVV10": 9.2, "CCSD(T) on a cluster": null, "HSE06-D3(BJ)": null, "rev-vdW-DF2": null, "RPBE": null, "ωB97M-V on a cluster": null}}]}]}, "notes": ["Where two minima follow each other on the path, the saddle between them wasn't located. They can differ in conformation or in bonding.", "The first search's path had its top at +0.06 eV from the reactants apart in r²SCAN+rVV10, and a saddle at which none of the step's bonds was clearly changing. So the search was repeated from another seed. That gave a path whose saddles and end reach +0.07 eV, and whose reaction energy, with any further reactions, is +0.07 eV. It was less sound or not clearly better, so this record gives the first. The first's reaction energy is -0.01 eV."], "states": {"about": "All of these are r²SCAN+rVV10's, unless a key names another method. An atom's number is its place in the cell, and a bonded neighbour is any atom within about 1.3 times the sum of the covalent radii, which at a saddle can be a mere contact. Energies count from the surface before the step, with any arriving gas far away. An imaginary wavenumber is from DFT's curvature along a direction that the optimiser's model gave, so its size is roughly a lower limit. Stiff vibrations are the harmonic ones above 1300 cm⁻¹, of the atoms around the reacting bonds alone. A slab's gap and edges are those of the whole thin slab at its k-points, surface states and underside included, so they aren't the material's own. Where a molecule has no bound empty level, its LUMO is a state of its box. The dipole is the whole cell's, and is positive where its positive end is on top. Bader's charges are from VASP's smooth valence density, in basins that critic2 found, and in tests lay up to 0.23 e from those of our DFT code (about 6% of Si's, and 10% of H's). ", "in_order": [{"state": "the surface before the step", "is": "a minimum", "lengths_Å": {"Si81–O57": 1.63}, "stiff_vibrations_per_cm": [1442, 1443, 3029, 3105, 3124], "bonded_neighbours_Å": {"O57": "Si53 1.61, Si81 1.63", "Si81": "O85 1.62, O57 1.63, O78 1.63, C113 1.84"}, "bader_charges_e": {"O57": -1.63, "Si81": 3.14}, "gap_eV": {"r²SCAN+rVV10": 6.68, "HSE06-D3(BJ)": 7.36}, "band_edges_from_the_vacuum_eV": {"r²SCAN+rVV10": {"highest_filled": -7.32, "lowest_empty": -0.65}, "HSE06-D3(BJ)": {"highest_filled": -8.14, "lowest_empty": -0.78}}, "dipole_e_Å": 0.76, "angles_deg": {"Si81–O57–Si53": 141}}, {"state": "the first arriving gas", "is": "a molecule of HF", "lengths_Å": {"F129–H130": 0.92}, "stiff_vibrations_per_cm": [4055], "bonded_neighbours_Å": {"F129": "H130 0.92", "H130": "F129 0.92"}, "bader_charges_e": {"F129": -0.77, "H130": 0.77}, "homo_lumo_gap_eV": {"r²SCAN+rVV10": 9.72, "HSE06-D3(BJ)": 10.73}}, {"state": "the second arriving gas", "is": "a molecule of NH₃", "lengths_Å": {"N131–H132": 1.01}, "stiff_vibrations_per_cm": [1663, 1665, 3449, 3570, 3574], "bonded_neighbours_Å": {"N131": "H133 1.01, H132 1.01, H134 1.01", "H132": "N131 1.01"}, "bader_charges_e": {"N131": -1.23, "H132": 0.41}, "homo_lumo_gap_eV": {"r²SCAN+rVV10": 6.21, "HSE06-D3(BJ)": 6.75}}, {"state": "the path's start", "is": "a minimum", "energy_eV": -1.02, "lengths_Å": {"Si81–F129": 3.98, "N131–H130": 1.55, "O57–H132": 4.41, "F129–H130": 0.99, "N131–H132": 1.02, "Si81–O57": 1.62}, "bonded_neighbours_Å": {"O57": "Si53 1.61, Si81 1.62", "Si81": "O78 1.62, O57 1.62, O85 1.63, C113 1.84", "F129": "H130 0.99", "H130": "F129 0.99", "N131": "H134 1.01, H133 1.01, H132 1.02", "H132": "N131 1.02"}, "bader_charges_e": {"O57": -1.63, "Si81": 3.14, "F129": -0.83, "H130": 0.73, "N131": -1.28, "H132": 0.49, "sum over the atoms from the gas": -0.02}, "gap_eV": {"r²SCAN+rVV10": 6.55, "HSE06-D3(BJ)": 7.25}, "dipole_e_Å": 0.68}, {"state": "saddle 1", "is": "a saddle", "energy_eV": 0.06, "lengths_Å": {"Si81–F129": 1.74, "N131–H130": 1.04, "O57–H132": 3.2, "F129–H130": 2.23, "N131–H132": 1.05, "Si81–O57": 1.78}, "angles_deg": {"H130–F129–Si81": 80, "O57–Si81–F129": 173, "F129–H130–N131": 156, "H132–N131–H130": 106, "N131–H132–O57": 130, "Si81–O57–H132": 66}, "bonded_neighbours_Å": {"O57": "Si53 1.58, Si81 1.78", "Si81": "O78 1.65, O85 1.69, O57 1.78, F129 1.74, C113 1.90", "F129": "Si81 1.74", "H130": "N131 1.04", "N131": "H134 1.02, H133 1.02, H130 1.04, H132 1.05", "H132": "N131 1.05"}, "bader_charges_e": {"O57": -1.61, "Si81": 3.17, "F129": -0.88, "H130": 0.58, "N131": -1.34, "H132": 0.6}, "gap_eV": {"r²SCAN+rVV10": 4.95, "HSE06-D3(BJ)": 5.53}, "dipole_e_Å": 1.12}, {"state": "intermediate 1", "is": "a minimum", "energy_eV": -0.03, "lengths_Å": {"Si81–F129": 1.71, "N131–H130": 1.07, "O57–H132": 3.23, "F129–H130": 2.73, "N131–H132": 1.04, "Si81–O57": 1.79}}, {"state": "intermediate 2", "is": "a minimum", "energy_eV": -0.01, "lengths_Å": {"Si81–F129": 1.68, "N131–H130": 1.02, "O57–H132": 1.48, "F129–H130": 3.93, "N131–H132": 1.12, "Si81–O57": 1.92}}, {"state": "saddle 2", "is": "a saddle", "energy_eV": -0.01, "lengths_Å": {"Si81–F129": 1.66, "N131–H130": 1.02, "O57–H132": 1.31, "F129–H130": 3.88, "N131–H132": 1.21, "Si81–O57": 2.02}, "angles_deg": {"H130–F129–Si81": 50, "O57–Si81–F129": 171, "F129–H130–N131": 103, "H132–N131–H130": 106, "N131–H132–O57": 171, "Si81–O57–H132": 92}, "imaginary_wavenumber_per_cm": 231, "bonded_neighbours_Å": {"O57": "Si53 1.61, Si81 2.02", "Si81": "O78 1.64, O85 1.67, O57 2.02, F129 1.66, C113 1.88", "F129": "Si81 1.66", "H130": "N131 1.02", "N131": "H134 1.01, H130 1.02, H133 1.02, H132 1.21", "H132": "N131 1.21"}, "bader_charges_e": {"O57": -1.55, "Si81": 3.14, "F129": -0.87, "H130": 0.52, "N131": -1.36, "H132": 0.59}, "gap_eV": {"r²SCAN+rVV10": 5.84, "HSE06-D3(BJ)": 6.47}, "dipole_e_Å": 0.94}, {"state": "the path's end", "is": "a minimum", "energy_eV": -0.27, "lengths_Å": {"Si81–F129": 1.61, "N131–H130": 1.01, "O57–H132": 1.0, "F129–H130": 4.03, "N131–H132": 1.76, "Si81–O57": 2.69}, "bonded_neighbours_Å": {"O57": "H132 1.00, Si53 1.61", "Si81": "F129 1.61, O85 1.62, O78 1.63, C113 1.85", "F129": "Si81 1.61", "H130": "N131 1.01", "N131": "H134 1.01, H130 1.01, H133 1.01", "H132": "O57 1.00"}, "bader_charges_e": {"O57": -1.51, "Si81": 3.13, "F129": -0.86, "H130": 0.46, "N131": -1.31, "H132": 0.67}, "gap_eV": {"r²SCAN+rVV10": 6.37, "HSE06-D3(BJ)": 7.07}, "dipole_e_Å": 0.88}, {"state": "the surface after the step", "is": "a minimum", "lengths_Å": {"Si81–F129": 1.61, "O57–H132": 0.97, "Si81–O57": 2.76}, "stiff_vibrations_per_cm": [1442, 1451, 3039, 3113, 3163, 3681], "bonded_neighbours_Å": {"O57": "H132 0.97, Si53 1.62", "Si81": "F129 1.61, O85 1.62, O78 1.63, C113 1.84", "F129": "Si81 1.61", "H132": "O57 0.97"}, "bader_charges_e": {"O57": -1.5, "Si81": 3.13, "F129": -0.86, "H132": 0.7}, "gap_eV": {"r²SCAN+rVV10": 6.69, "HSE06-D3(BJ)": 7.41}, "band_edges_from_the_vacuum_eV": {"r²SCAN+rVV10": {"highest_filled": -7.43, "lowest_empty": -0.74}, "HSE06-D3(BJ)": {"highest_filled": -8.18, "lowest_empty": -0.77}}, "dipole_e_Å": 0.59}, {"state": "the leaving gas", "is": "a molecule of NH₃", "lengths_Å": {"N131–H130": 1.01}, "stiff_vibrations_per_cm": [1666, 1666, 3451, 3572, 3575], "bonded_neighbours_Å": {"H130": "N131 1.01", "N131": "H130 1.01, H133 1.01, H134 1.01"}, "bader_charges_e": {"H130": 0.42, "N131": -1.25}, "homo_lumo_gap_eV": {"r²SCAN+rVV10": 6.21, "HSE06-D3(BJ)": 6.76}}]}, "structures": {"about": "Positions in Å of the reacting groups and the atoms that hold them, with the vacuum along +z. The minima and saddles are r²SCAN+rVV10's. The slab is periodic in its plane, so two bonded atoms may be printed a cell apart.", "the path's start": "Si53 6.43 9.86 11.34; O57 5.39 11.02 11.76; O78 3.94 13.08 12.39; Si81 5.22 12.21 12.85; O85 6.55 13.16 12.85; C113 5.02 11.58 14.57; F129 4.57 14.82 15.79; H130 5.53 14.58 15.80; N131 7.02 14.17 15.70; H132 7.11 13.74 14.77; H133 7.67 14.94 15.75; H134 7.31 13.48 16.39", "saddle 1": "Si53 6.36 10.05 11.39; O57 5.41 11.28 11.72; O78 3.83 13.10 12.46; Si81 5.14 12.35 13.11; O85 6.62 13.12 12.83; C113 4.93 10.83 14.24; F129 5.07 13.33 14.54; H130 7.18 12.60 14.66; N131 7.93 11.89 14.70; H132 7.80 11.30 13.85; H133 8.84 12.36 14.63; H134 7.87 11.32 15.54", "saddle 2": "Si53 6.86 9.75 11.44; O57 6.82 11.09 12.34; O78 4.44 12.00 11.92; Si81 5.41 12.22 13.23; O85 6.51 13.45 13.01; C113 5.43 10.95 14.62; F129 4.41 13.16 14.17; H130 8.25 12.65 14.31; N131 8.35 11.64 14.26; H132 7.68 11.30 13.32; H133 9.31 11.38 14.05; H134 8.04 11.22 15.12", "the path's end": "Si53 6.98 9.66 11.41; O57 7.07 11.03 12.26; O78 4.37 12.14 12.10; Si81 5.21 12.58 13.43; O85 6.47 13.52 13.03; C113 5.37 11.19 14.64; F129 4.34 13.58 14.35; H130 8.26 12.66 14.58; N131 8.42 11.66 14.57; H132 7.61 11.14 13.09; H133 9.40 11.48 14.37; H134 8.22 11.30 15.50"}, "notes_on_the_results": {"doubts": ["At saddle 1 none of the step's own bonds is clearly forming or breaking: each is either well beyond a bond's length or little changed by the unstable mode, in which H130 moves most. So it's either a very loose saddle or that of another motion on the way, such as a group's turning. Values that rest on it are this path's, and a better path may lie lower."]}, "run_times": ["search for the lowest product with the learned potential PET-MAD and D3(BJ), 2 runs (130 to 134 atoms): 404 to 651 s each on 16 vCPUs (AMD EPYC).", "search for the step's paths with the learned potential PET-MAD and D3(BJ), 2 runs (134 atoms): 6,997 to 14,535 s each on 16 vCPUs (AMD EPYC).", "starts for a second search with the learned potential PET-MAD and D3(BJ), 2 runs (134 atoms): 464 to 612 s each on 8 vCPUs (AMD EPYC).", "searches for saddles and their ends with a learned potential, and not DFT, 2 runs (134 atoms): 112 to 138 s each on one shared H100.", "single points on a second search's paths with the learned potential PET-MAD and D3(BJ), 2 runs (134 atoms): 304 to 316 s each on 4 vCPUs (AMD EPYC).", "first guesses at the step's saddles with the learned potential PET-MAD and D3(BJ) (130 atoms): 521 s on 16 vCPUs (AMD EPYC).", "relaxations with a learned potential, and not DFT (130 atoms): 53 s on one shared H100.", "checks of the proposed structures with the learned potential PET-MAD and D3(BJ) (130 atoms): 30 s on 8 vCPUs (AMD EPYC).", "search for adsorbed complexes with the learned potential PET-MAD and D3(BJ), 2 runs (134 atoms): 432 to 686 s each on 16 vCPUs (AMD EPYC, Intel Xeon).", "single points of a molecule or a capped cluster in HSE06-D3(BJ), ωB97M-V, r²SCAN+rVV10, in a triple-zeta basis, in PySCF, 9 runs (2 to 20 atoms): 10 to 183 s each on 8 vCPUs (AMD EPYC, Intel Xeon).", "CCSD(T) of a molecule or a capped cluster in a triple-zeta basis, with MP2 in a quadruple-zeta one, in PySCF, 4 runs (2 to 14 atoms): 9 to 137 s each on 8 vCPUs (AMD EPYC, Intel Xeon).", "CCSD(T) of a molecule or a capped cluster in a triple-zeta basis, with MP2 in a quadruple-zeta one, in PySCF, 5 runs (16 to 20 atoms): 208 to 520 s each on 16 vCPUs (AMD EPYC, Intel Xeon)."]}